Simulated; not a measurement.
{"formula": "Mg4SnBi", "space_group": "C2/c", "property": "orbital make-up of the electronic states", "method": {"name": "r²SCAN, with Löwdin's projections of the states", "program": "our DFT code", "known_error": "In our tests on 61 crystals, our DFT code and VASP agreed within 0.05 eV on a centre and 1 point on a share nine times in ten, but another choice of orbitals often changes a share by 10 to 60% of itself, and typically moves a centre by 0.1 eV, or by 0.3 for an early metal's d and 0.7 for a metal's p."}, "notes": ["Our DFT code projects the states on free atoms' orbitals, made orthogonal by Löwdin's method, and our own script averages over energy, so counts and shares are approximate.", "A shell's centre is the mean energy of the middle 80% of its filled states, over all its element's atoms, and its marks are the means around their 10% and 90% points. Its count includes its share of the bonds, so a formally empty shell has one too.", "Energies are from the Fermi level, and states are counted down to −17 eV. A shell may have gaps between its marks, so its centre is a mean and needn't be a level. Weight in a distant band can pull a mark far out, and the centre too.", "Densities of states are of both spins, and are converged to about 5%, except beside narrow peaks and in dips. Those at the Fermi level are averaged over about 0.1 eV, so beside a steep edge they take in its tail.", "These states are calculated without spin–orbit coupling, which would split Bi 6p and Sn 5p."], "caution": "Some of these results are doubtful; see the notes after them.", "values": {"filled_shells": {"Sn 5s": {"electrons_per_atom": 1.7, "centre_eV": -8.1, "lower_mark_eV": -8.9, "upper_mark_eV": -4.1}, "Sn 5p": {"electrons_per_atom": 4.4, "centre_eV": -2.83, "lower_mark_eV": -5.0, "upper_mark_eV": -1.3}, "Bi 6s": {"electrons_per_atom": 1.9, "centre_eV": -11.64, "lower_mark_eV": -11.9, "upper_mark_eV": -8.8}, "Bi 6p": {"electrons_per_atom": 4.7, "centre_eV": -3.15, "lower_mark_eV": -5.1, "upper_mark_eV": -1.4}}, "states_at_the_fermi_level_per_eV_per_atom": 0.3, "mean_states_per_eV_per_atom_in_ranges_from_the_fermi_level": {"−1.5 to 0 eV": 0.24, "−0.3 to 0 eV": 0.23, "0 to 0.3 eV": 0.35, "0 to 1.5 eV": 0.43}, "shares_at_the_fermi_level_percent": {"Sn 5p": 11, "Bi 6p": 7, "Sn 5s": 2, "Bi 6s": 1, "the rest": 79}, "states_at_the_fermi_level_per_eV_per_atom_of_its_element": {"Sn 5s": 0.029, "Sn 5p": 0.19, "Bi 6s": 0.027, "Bi 6p": 0.13}}, "structure": {"cell": {"a": 10.02, "b": 10.267, "c": 7.847, "beta": 129.62}, "sites": [["Mg", "8f", 0.1176, 0.1167, 0.4985], ["Mg", "8f", 0.1768, 0.3651, 0.7645], ["Sn", "4e", 0, 0.8706, 0.25], ["Bi", "4e", 0, 0.3782, 0.25]], "relaxed_in": "r²SCAN", "starting_structure": "a calculated one from the Alexandria database"}, "ground_state": {"method": "r²SCAN", "program": "our DFT code", "energy_above_hull_meV_per_atom": 129, "magnetic_order": "none"}, "notes_on_the_results": {"notes": ["Within 1.5 eV of the Fermi level the density of states, per eV and atom and averaged over about 0.1 eV, is highest (0.53) at +1.35 eV. Within 1.5 eV of the Fermi level it is lowest (0.13) at −0.60 eV.", "The rest of the states lies in shells that aren't named, such as most elements' outer s, or in no orbital, as between the atoms. At the Fermi level it is so large that the named shells are a poor description. Most metals' empty p shells aren't projected on, so their neighbours' counts and shares take in part of that weight."]}, "run_times": {"this_property": ["Our DFT code, r²SCAN single point with density of states (12 atoms, 6×6×6 k-mesh, 11×11×11 k-mesh for the density of states): 1.7 min on 16 vCPUs (Intel Xeon)."]}}